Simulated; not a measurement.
{"series": "H, at the dangling bond that H107 leaves in a stack of SiO₂ on relaxed Si₀.₇₅Ge₀.₂₅(001), and in stacks of the same bonding, by the channel's share of Ge", "what_changes": "the channel's share of Ge", "about": "These values are gathered from the members' own records, and the series may have further members that aren't given here. A pair of members is compared in the methods that have both. The methods disagree on it if two put it in opposite orders, each by more than any stated margin, and it's otherwise too close to tell if one is within that margin. Signs are counted likewise. A percentage is null where the mean size is within the margin. Agreement between methods doesn't show that they're right.", "quantities": [{"quantity": "the binding energy against the free atoms or radicals, in eV, with the Fermi level at mid-gap in the material that each member names", "methods_and_checks": [{"for": ["25%: a dangling bond on Ge, backed by two Si and one Ge, with Si₀.₇₅Ge₀.₂₅"], "about": "Plane-wave PAW DFT, with waves that fade out about a cutoff of 510 eV and end at 561, the one k-point (¼, ¼, ¼) and 0.01 eV of Gaussian smearing. The meta-GGA r²SCAN and the screened hybrid HSE06 each relaxed all the atoms, at a fixed lattice. The learned potential PET-MAD proposed the forms. Each defect is in its lowest held charge, and a group such as OH is whole unless a note says otherwise. A layer's band edges are calculated apart, in the same functional on a k-mesh, and lined up by the potential at its inner atoms. They are the bulk material's, and lack a thin layer's confinement, though a monolayer's are those of the lone sheet. A crystal's have r²SCAN's shift from spin–orbit coupling, which nothing else has, and a glass's lie in the tails of its bands. Against 10 measured activation energies of H₂'s reaction with dangling bonds and of the H's loss, with zero-point terms, HSE06 was 0.35 eV off on average (16% of their size). That missed our marks, but beat predicting no change between like cases. The others' mean misses were: HISS 0.36 eV (17%), r²SCAN 0.39 eV (18%). At the Si and Ge of a channel, its barriers counted from H₂ in the gas were on average 0.33 eV too low (21%), and its energies to free an H atom 0.48 eV too high (18%). Some of the measured barriers count from H₂ dissolved in the oxide, which could move that first error by 0.1 eV (6%) either way. Those are all in Si, SiGe, SiC or SiO₂, and no other material's, passivant's or step's energy was checked. r²SCAN's anharmonic X–H stretches were on average 2.6% from 12 measured ones, some of them on free surfaces. That failed our check, as it did no better between like cases than predicting no change. Against 10 measured levels of dangling bonds at Si and SiC under SiO₂, HSE06 was 0.58 eV off on average (28% of the gap). That failed our check, as it did no better between like cases than predicting no change. On Si its +1/0 levels were on average 0.31 eV too low (28%), and its 0/−1 levels 0.13 eV too high (12%). On SiC those of a C adatom over a second-layer C, which may not be the measured centre, were 2.01 eV too high (62%). Against 46 measured levels of main-group defects in bulk crystals, placed in the middle of such stacks' channels, HSE06 gave a value for 43, and was 0.13 eV off on average (7% of the gap). That missed our marks, but beat predicting no change between like cases. Against 24 measured levels of transition metals placed likewise, HSE06 was 0.18 eV off on average (13% of the gap). That passed our check. Against 9 measured levels in insulators, which are less surely assigned, HSE06 gave a value for 7, and was 0.54 eV off on average (8% of the insulator's calculated gap), mostly too low. That missed our marks, but beat predicting no change between like cases. Against 36 measured valence offsets at insulators, HSE06 was 0.73 eV off on average (36% of their size), mostly too low. That missed our marks, but beat predicting no change between like cases. HSE06's isotropic hyperfine couplings were a median of 22% from 9 measured ones. That missed our marks, but beat predicting no change between like cases. On SiO₂ on relaxed Si₀.₇₅Ge₀.₂₅(001): The alloy's order has two planes of pure Si and two of half Ge in turn, which a trend with depth will follow."}, {"for": ["50%: a dangling bond on Ge, backed by two Si and one Ge, with Si₀.₅Ge₀.₅"], "about": "Plane-wave PAW DFT, with waves that fade out about a cutoff of 510 eV and end at 561, the one k-point (¼, ¼, ¼) and 0.01 eV of Gaussian smearing. The meta-GGA r²SCAN and the screened hybrid HSE06 each relaxed all the atoms, at a fixed lattice. The learned potential PET-MAD proposed the forms. Each defect is in its lowest held charge, and a group such as OH is whole unless a note says otherwise. A layer's band edges are calculated apart, in the same functional on a k-mesh, and lined up by the potential at its inner atoms. They are the bulk material's, and lack a thin layer's confinement, though a monolayer's are those of the lone sheet. A crystal's have r²SCAN's shift from spin–orbit coupling, which nothing else has, and a glass's lie in the tails of its bands. Against 10 measured activation energies of H₂'s reaction with dangling bonds and of the H's loss, with zero-point terms, HSE06 was 0.35 eV off on average (16% of their size). That missed our marks, but beat predicting no change between like cases. The others' mean misses were: HISS 0.36 eV (17%), r²SCAN 0.39 eV (18%). At the Si and Ge of a channel, its barriers counted from H₂ in the gas were on average 0.33 eV too low (21%), and its energies to free an H atom 0.48 eV too high (18%). Some of the measured barriers count from H₂ dissolved in the oxide, which could move that first error by 0.1 eV (6%) either way. Those are all in Si, SiGe, SiC or SiO₂, and no other material's, passivant's or step's energy was checked. r²SCAN's anharmonic X–H stretches were on average 2.6% from 12 measured ones, some of them on free surfaces. That failed our check, as it did no better between like cases than predicting no change. Against 10 measured levels of dangling bonds at Si and SiC under SiO₂, HSE06 was 0.58 eV off on average (28% of the gap). That failed our check, as it did no better between like cases than predicting no change. On Si its +1/0 levels were on average 0.31 eV too low (28%), and its 0/−1 levels 0.13 eV too high (12%). On SiC those of a C adatom over a second-layer C, which may not be the measured centre, were 2.01 eV too high (62%). Against 46 measured levels of main-group defects in bulk crystals, placed in the middle of such stacks' channels, HSE06 gave a value for 43, and was 0.13 eV off on average (7% of the gap). That missed our marks, but beat predicting no change between like cases. Against 24 measured levels of transition metals placed likewise, HSE06 was 0.18 eV off on average (13% of the gap). That passed our check. Against 9 measured levels in insulators, which are less surely assigned, HSE06 gave a value for 7, and was 0.54 eV off on average (8% of the insulator's calculated gap), mostly too low. That missed our marks, but beat predicting no change between like cases. Against 36 measured valence offsets at insulators, HSE06 was 0.73 eV off on average (36% of their size), mostly too low. That missed our marks, but beat predicting no change between like cases. HSE06's isotropic hyperfine couplings were a median of 22% from 9 measured ones. That missed our marks, but beat predicting no change between like cases. For SiO₂ on relaxed Si₀.₅Ge₀.₅(001), the HSE06 barrier for electrons from Si₀.₅Ge₀.₅ into amorphous SiO₂, as a mean over its interfaces, is 0.82 eV (27%) under one laboratory's measurement. "}, {"for": ["75%: a dangling bond on Ge, backed by two Si and one Ge, with Si₀.₂₅Ge₀.₇₅"], "about": "Plane-wave PAW DFT, with waves that fade out about a cutoff of 510 eV and end at 561, the one k-point (¼, ¼, ¼) and 0.01 eV of Gaussian smearing. The meta-GGA r²SCAN and the screened hybrid HSE06 each relaxed all the atoms, at a fixed lattice. The learned potential PET-MAD proposed the forms. Each defect is in its lowest held charge, and a group such as OH is whole unless a note says otherwise. A layer's band edges are calculated apart, in the same functional on a k-mesh, and lined up by the potential at its inner atoms. They are the bulk material's, and lack a thin layer's confinement, though a monolayer's are those of the lone sheet. A crystal's have r²SCAN's shift from spin–orbit coupling, which nothing else has, and a glass's lie in the tails of its bands. Against 10 measured activation energies of H₂'s reaction with dangling bonds and of the H's loss, with zero-point terms, HSE06 was 0.35 eV off on average (16% of their size). That missed our marks, but beat predicting no change between like cases. The others' mean misses were: HISS 0.36 eV (17%), r²SCAN 0.39 eV (18%). At the Si and Ge of a channel, its barriers counted from H₂ in the gas were on average 0.33 eV too low (21%), and its energies to free an H atom 0.48 eV too high (18%). Some of the measured barriers count from H₂ dissolved in the oxide, which could move that first error by 0.1 eV (6%) either way. Those are all in Si, SiGe, SiC or SiO₂, and no other material's, passivant's or step's energy was checked. r²SCAN's anharmonic X–H stretches were on average 2.6% from 12 measured ones, some of them on free surfaces. That failed our check, as it did no better between like cases than predicting no change. Against 10 measured levels of dangling bonds at Si and SiC under SiO₂, HSE06 was 0.58 eV off on average (28% of the gap). That failed our check, as it did no better between like cases than predicting no change. On Si its +1/0 levels were on average 0.31 eV too low (28%), and its 0/−1 levels 0.13 eV too high (12%). On SiC those of a C adatom over a second-layer C, which may not be the measured centre, were 2.01 eV too high (62%). Against 46 measured levels of main-group defects in bulk crystals, placed in the middle of such stacks' channels, HSE06 gave a value for 43, and was 0.13 eV off on average (7% of the gap). That missed our marks, but beat predicting no change between like cases. Against 24 measured levels of transition metals placed likewise, HSE06 was 0.18 eV off on average (13% of the gap). That passed our check. Against 9 measured levels in insulators, which are less surely assigned, HSE06 gave a value for 7, and was 0.54 eV off on average (8% of the insulator's calculated gap), mostly too low. That missed our marks, but beat predicting no change between like cases. Against 36 measured valence offsets at insulators, HSE06 was 0.73 eV off on average (36% of their size), mostly too low. That missed our marks, but beat predicting no change between like cases. HSE06's isotropic hyperfine couplings were a median of 22% from 9 measured ones. That missed our marks, but beat predicting no change between like cases. For SiO₂ on relaxed Si₀.₂₅Ge₀.₇₅(001), the HSE06 barrier for electrons from Si₀.₂₅Ge₀.₇₅ into amorphous SiO₂, as a mean over its interfaces, is 0.81 eV (26%) under one laboratory's measurement. On SiO₂ on relaxed Si₀.₂₅Ge₀.₇₅(001): The alloy's order has two planes of pure Ge and two of half Ge in turn, which a trend with depth will follow."}], "members": [{"member": "25%: a dangling bond on Ge, backed by two Si and one Ge, with Si₀.₇₅Ge₀.₂₅", "HSE06": 3.03, "HISS": 3.13, "r²SCAN": 3.08}, {"member": "50%: a dangling bond on Ge, backed by two Si and one Ge, with Si₀.₅Ge₀.₅", "HSE06": 3.04, "HISS": 3.14, "r²SCAN": 3.09}, {"member": "75%: a dangling bond on Ge, backed by two Si and one Ge, with Si₀.₂₅Ge₀.₇₅", "HSE06": 3.06, "HISS": 3.16, "r²SCAN": 3.1}], "agreement": {"margin": 0.05, "all methods": {"on_each_member's_sign": {"agree": 3, "disagree": 0}, "on_each_pair's_order": {"agree": 0, "disagree": 0, "too_close_to_tell": 3}}, "HISS against HSE06": {"on_each_member's_sign": {"agree": 3, "disagree": 0}, "on_each_pair's_order": {"agree": 0, "disagree": 0, "too_close_to_tell": 3}, "mean_difference": 0.1, "mean_absolute_difference_as_percent_of_the_mean_size": 3.3, "mean_absolute_difference_in_changes_between_members_as_percent_of_their_mean_size": null}, "r²SCAN against HSE06": {"on_each_member's_sign": {"agree": 3, "disagree": 0}, "on_each_pair's_order": {"agree": 0, "disagree": 0, "too_close_to_tell": 3}, "mean_difference": 0.0467, "mean_absolute_difference_as_percent_of_the_mean_size": 1.5, "mean_absolute_difference_in_changes_between_members_as_percent_of_their_mean_size": null}}}, {"quantity": "the energy that passivation takes up, in eV, with atoms exchanged with their elements and the Fermi level at mid-gap in the material that each member names", "methods_and_checks": [{"for": ["25%: a dangling bond on Ge, backed by two Si and one Ge, with Si₀.₇₅Ge₀.₂₅"], "about": "Plane-wave PAW DFT, with waves that fade out about a cutoff of 510 eV and end at 561, the one k-point (¼, ¼, ¼) and 0.01 eV of Gaussian smearing. The meta-GGA r²SCAN and the screened hybrid HSE06 each relaxed all the atoms, at a fixed lattice. The learned potential PET-MAD proposed the forms. Each defect is in its lowest held charge, and a group such as OH is whole unless a note says otherwise. A layer's band edges are calculated apart, in the same functional on a k-mesh, and lined up by the potential at its inner atoms. They are the bulk material's, and lack a thin layer's confinement, though a monolayer's are those of the lone sheet. A crystal's have r²SCAN's shift from spin–orbit coupling, which nothing else has, and a glass's lie in the tails of its bands. Against 10 measured activation energies of H₂'s reaction with dangling bonds and of the H's loss, with zero-point terms, HSE06 was 0.35 eV off on average (16% of their size). That missed our marks, but beat predicting no change between like cases. The others' mean misses were: HISS 0.36 eV (17%), r²SCAN 0.39 eV (18%). At the Si and Ge of a channel, its barriers counted from H₂ in the gas were on average 0.33 eV too low (21%), and its energies to free an H atom 0.48 eV too high (18%). Some of the measured barriers count from H₂ dissolved in the oxide, which could move that first error by 0.1 eV (6%) either way. Those are all in Si, SiGe, SiC or SiO₂, and no other material's, passivant's or step's energy was checked. r²SCAN's anharmonic X–H stretches were on average 2.6% from 12 measured ones, some of them on free surfaces. That failed our check, as it did no better between like cases than predicting no change. Against 10 measured levels of dangling bonds at Si and SiC under SiO₂, HSE06 was 0.58 eV off on average (28% of the gap). That failed our check, as it did no better between like cases than predicting no change. On Si its +1/0 levels were on average 0.31 eV too low (28%), and its 0/−1 levels 0.13 eV too high (12%). On SiC those of a C adatom over a second-layer C, which may not be the measured centre, were 2.01 eV too high (62%). Against 46 measured levels of main-group defects in bulk crystals, placed in the middle of such stacks' channels, HSE06 gave a value for 43, and was 0.13 eV off on average (7% of the gap). That missed our marks, but beat predicting no change between like cases. Against 24 measured levels of transition metals placed likewise, HSE06 was 0.18 eV off on average (13% of the gap). That passed our check. Against 9 measured levels in insulators, which are less surely assigned, HSE06 gave a value for 7, and was 0.54 eV off on average (8% of the insulator's calculated gap), mostly too low. That missed our marks, but beat predicting no change between like cases. Against 36 measured valence offsets at insulators, HSE06 was 0.73 eV off on average (36% of their size), mostly too low. That missed our marks, but beat predicting no change between like cases. HSE06's isotropic hyperfine couplings were a median of 22% from 9 measured ones. That missed our marks, but beat predicting no change between like cases. On SiO₂ on relaxed Si₀.₇₅Ge₀.₂₅(001): The alloy's order has two planes of pure Si and two of half Ge in turn, which a trend with depth will follow."}, {"for": ["50%: a dangling bond on Ge, backed by two Si and one Ge, with Si₀.₅Ge₀.₅"], "about": "Plane-wave PAW DFT, with waves that fade out about a cutoff of 510 eV and end at 561, the one k-point (¼, ¼, ¼) and 0.01 eV of Gaussian smearing. The meta-GGA r²SCAN and the screened hybrid HSE06 each relaxed all the atoms, at a fixed lattice. The learned potential PET-MAD proposed the forms. Each defect is in its lowest held charge, and a group such as OH is whole unless a note says otherwise. A layer's band edges are calculated apart, in the same functional on a k-mesh, and lined up by the potential at its inner atoms. They are the bulk material's, and lack a thin layer's confinement, though a monolayer's are those of the lone sheet. A crystal's have r²SCAN's shift from spin–orbit coupling, which nothing else has, and a glass's lie in the tails of its bands. Against 10 measured activation energies of H₂'s reaction with dangling bonds and of the H's loss, with zero-point terms, HSE06 was 0.35 eV off on average (16% of their size). That missed our marks, but beat predicting no change between like cases. The others' mean misses were: HISS 0.36 eV (17%), r²SCAN 0.39 eV (18%). At the Si and Ge of a channel, its barriers counted from H₂ in the gas were on average 0.33 eV too low (21%), and its energies to free an H atom 0.48 eV too high (18%). Some of the measured barriers count from H₂ dissolved in the oxide, which could move that first error by 0.1 eV (6%) either way. Those are all in Si, SiGe, SiC or SiO₂, and no other material's, passivant's or step's energy was checked. r²SCAN's anharmonic X–H stretches were on average 2.6% from 12 measured ones, some of them on free surfaces. That failed our check, as it did no better between like cases than predicting no change. Against 10 measured levels of dangling bonds at Si and SiC under SiO₂, HSE06 was 0.58 eV off on average (28% of the gap). That failed our check, as it did no better between like cases than predicting no change. On Si its +1/0 levels were on average 0.31 eV too low (28%), and its 0/−1 levels 0.13 eV too high (12%). On SiC those of a C adatom over a second-layer C, which may not be the measured centre, were 2.01 eV too high (62%). Against 46 measured levels of main-group defects in bulk crystals, placed in the middle of such stacks' channels, HSE06 gave a value for 43, and was 0.13 eV off on average (7% of the gap). That missed our marks, but beat predicting no change between like cases. Against 24 measured levels of transition metals placed likewise, HSE06 was 0.18 eV off on average (13% of the gap). That passed our check. Against 9 measured levels in insulators, which are less surely assigned, HSE06 gave a value for 7, and was 0.54 eV off on average (8% of the insulator's calculated gap), mostly too low. That missed our marks, but beat predicting no change between like cases. Against 36 measured valence offsets at insulators, HSE06 was 0.73 eV off on average (36% of their size), mostly too low. That missed our marks, but beat predicting no change between like cases. HSE06's isotropic hyperfine couplings were a median of 22% from 9 measured ones. That missed our marks, but beat predicting no change between like cases. For SiO₂ on relaxed Si₀.₅Ge₀.₅(001), the HSE06 barrier for electrons from Si₀.₅Ge₀.₅ into amorphous SiO₂, as a mean over its interfaces, is 0.82 eV (27%) under one laboratory's measurement. "}, {"for": ["75%: a dangling bond on Ge, backed by two Si and one Ge, with Si₀.₂₅Ge₀.₇₅"], "about": "Plane-wave PAW DFT, with waves that fade out about a cutoff of 510 eV and end at 561, the one k-point (¼, ¼, ¼) and 0.01 eV of Gaussian smearing. The meta-GGA r²SCAN and the screened hybrid HSE06 each relaxed all the atoms, at a fixed lattice. The learned potential PET-MAD proposed the forms. Each defect is in its lowest held charge, and a group such as OH is whole unless a note says otherwise. A layer's band edges are calculated apart, in the same functional on a k-mesh, and lined up by the potential at its inner atoms. They are the bulk material's, and lack a thin layer's confinement, though a monolayer's are those of the lone sheet. A crystal's have r²SCAN's shift from spin–orbit coupling, which nothing else has, and a glass's lie in the tails of its bands. Against 10 measured activation energies of H₂'s reaction with dangling bonds and of the H's loss, with zero-point terms, HSE06 was 0.35 eV off on average (16% of their size). That missed our marks, but beat predicting no change between like cases. The others' mean misses were: HISS 0.36 eV (17%), r²SCAN 0.39 eV (18%). At the Si and Ge of a channel, its barriers counted from H₂ in the gas were on average 0.33 eV too low (21%), and its energies to free an H atom 0.48 eV too high (18%). Some of the measured barriers count from H₂ dissolved in the oxide, which could move that first error by 0.1 eV (6%) either way. Those are all in Si, SiGe, SiC or SiO₂, and no other material's, passivant's or step's energy was checked. r²SCAN's anharmonic X–H stretches were on average 2.6% from 12 measured ones, some of them on free surfaces. That failed our check, as it did no better between like cases than predicting no change. Against 10 measured levels of dangling bonds at Si and SiC under SiO₂, HSE06 was 0.58 eV off on average (28% of the gap). That failed our check, as it did no better between like cases than predicting no change. On Si its +1/0 levels were on average 0.31 eV too low (28%), and its 0/−1 levels 0.13 eV too high (12%). On SiC those of a C adatom over a second-layer C, which may not be the measured centre, were 2.01 eV too high (62%). Against 46 measured levels of main-group defects in bulk crystals, placed in the middle of such stacks' channels, HSE06 gave a value for 43, and was 0.13 eV off on average (7% of the gap). That missed our marks, but beat predicting no change between like cases. Against 24 measured levels of transition metals placed likewise, HSE06 was 0.18 eV off on average (13% of the gap). That passed our check. Against 9 measured levels in insulators, which are less surely assigned, HSE06 gave a value for 7, and was 0.54 eV off on average (8% of the insulator's calculated gap), mostly too low. That missed our marks, but beat predicting no change between like cases. Against 36 measured valence offsets at insulators, HSE06 was 0.73 eV off on average (36% of their size), mostly too low. That missed our marks, but beat predicting no change between like cases. HSE06's isotropic hyperfine couplings were a median of 22% from 9 measured ones. That missed our marks, but beat predicting no change between like cases. For SiO₂ on relaxed Si₀.₂₅Ge₀.₇₅(001), the HSE06 barrier for electrons from Si₀.₂₅Ge₀.₇₅ into amorphous SiO₂, as a mean over its interfaces, is 0.81 eV (26%) under one laboratory's measurement. On SiO₂ on relaxed Si₀.₂₅Ge₀.₇₅(001): The alloy's order has two planes of pure Ge and two of half Ge in turn, which a trend with depth will follow."}], "members": [{"member": "25%: a dangling bond on Ge, backed by two Si and one Ge, with Si₀.₇₅Ge₀.₂₅", "HSE06": -0.77, "HISS": -0.87, "r²SCAN": -0.74}, {"member": "50%: a dangling bond on Ge, backed by two Si and one Ge, with Si₀.₅Ge₀.₅", "HSE06": -0.78, "HISS": -0.88, "r²SCAN": -0.75}, {"member": "75%: a dangling bond on Ge, backed by two Si and one Ge, with Si₀.₂₅Ge₀.₇₅", "HSE06": -0.79, "HISS": -0.89, "r²SCAN": -0.77}], "agreement": {"margin": 0.05, "all methods": {"on_each_member's_sign": {"agree": 3, "disagree": 0}, "on_each_pair's_order": {"agree": 0, "disagree": 0, "too_close_to_tell": 3}}, "HISS against HSE06": {"on_each_member's_sign": {"agree": 3, "disagree": 0}, "on_each_pair's_order": {"agree": 0, "disagree": 0, "too_close_to_tell": 3}, "mean_difference": -0.1, "mean_absolute_difference_as_percent_of_the_mean_size": 12.8, "mean_absolute_difference_in_changes_between_members_as_percent_of_their_mean_size": null}, "r²SCAN against HSE06": {"on_each_member's_sign": {"agree": 3, "disagree": 0}, "on_each_pair's_order": {"agree": 0, "disagree": 0, "too_close_to_tell": 3}, "mean_difference": 0.0267, "mean_absolute_difference_as_percent_of_the_mean_size": 3.4, "mean_absolute_difference_in_changes_between_members_as_percent_of_their_mean_size": null}}}]}